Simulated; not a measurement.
{"formula": "Y3Rh8Bi", "space_group": "R3m", "property": "electric field gradients and quadrupole couplings", "method": {"name": "r²SCAN", "program": "dft", "known_error": "In our tests on 74 crystals, 83 quadrupole couplings of various elements lay typically 10% from the measured ones, and within 25% four times in five, though small ones can be far off."}, "notes": ["The gradients are for atoms at rest. Vzz is the tensor's principal value of largest size. A coupling is the size of eQVzz/h, for the isotope's tabulated quadrupole moment Q (Stone, IAEA, INDC(NDS)-0833, 2021, and for Bi arXiv:2503.19488). A site's number counts its element's sites in the structure's order. The gradients are calculated with harder PAW data than usual, which can change the gradients at elements other than Bi by about a tenth.", "Spin–orbit coupling is left out, which can move the gradients at and beside Bi. In our tests it moved some heavy elements' by next to nothing, and Bi's in Bi₂Se₃ by over half."], "structure": {"cell": {"a": 5.308, "c": 25.952}, "sites": [["Y", "3a", 0, 0, 0], ["Y", "3a", 0, 0, 0.1272], ["Y", "3a", 0, 0, 0.5068], ["Rh", "3a", 0, 0, 0.3149], ["Rh", "3a", 0, 0, 0.8151], ["Rh", "9b", 0.1666, 0.8334, 0.3991], ["Rh", "9b", 0.1676, 0.8324, 0.8979], ["Bi", "3a", 0, 0, 0.6307]], "relaxed_in": "r²SCAN", "starting_structure": "a calculated one from the Alexandria database"}, "values": {"sites": {"Y1": {"Vzz_1e21_V_per_m2": 0.29, "asymmetry": 0.0}, "Y2": {"Vzz_1e21_V_per_m2": -0.23, "asymmetry": 0.0}, "Y3": {"Vzz_1e21_V_per_m2": 0.72, "asymmetry": 0.0}, "Rh1": {"Vzz_1e21_V_per_m2": -4.56, "asymmetry": 0.0}, "Rh2": {"Vzz_1e21_V_per_m2": -5.22, "asymmetry": 0.0}, "Rh3": {"Vzz_1e21_V_per_m2": -5.37, "asymmetry": 0.08}, "Rh4": {"Vzz_1e21_V_per_m2": -5.98, "asymmetry": 0.03}, "Bi": {"Vzz_1e21_V_per_m2": -2.26, "asymmetry": 0.0, "Vzz_axis": "along c (towards a neighbouring Y)", "isotope": "209Bi", "quadrupole_coupling_size_MHz": 23.1, "highest_NQR_line_MHz": 3.84}}}, "ground_state": {"method": "r²SCAN", "program": "dft", "energy_above_hull_meV_per_atom": 29, "magnetic_order": "none"}, "notes_on_the_results": {"notes": ["By Löwdin's projections, Bi's p orbital along the axis of Vzz holds 1.02 electrons, and the two across it 1.02 each on average. These counts move charge from anions to cations, so they compare only between sites with like neighbours, and to about 0.03 electron. In our tests an imbalance of under 0.2 electron followed the gradient poorly.", "At Y1, Y2, Y3, Rh1, Rh2, Rh3 and Rh4, a coarser mesh of k-points may change the gradient by up to a quarter, or by 0.04 × 10²¹ V/m² where it is small."]}, "run_times": {"this_property": ["r²SCAN single point with electric field gradients (12 atoms, 864 k-points, 800 eV cutoff): 44 s on 16 vCPUs (AMD EPYC).", "r²SCAN single point with electric field gradients (12 atoms, 500 k-points, 800 eV cutoff): 1.9 min on 4 vCPUs (AMD EPYC).", "r²SCAN single point (12 atoms, 500 k-points): 54 s on 4 vCPUs (AMD EPYC).", "Together these used 23 vCPU-minutes."]}}